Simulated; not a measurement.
{"formula": "MgGaAlS4", "space_group": "I-4", "property": "electric field gradients and quadrupole couplings", "method": {"name": "r²SCAN", "program": "dft", "known_error": "In our tests on 74 crystals, 83 quadrupole couplings of various elements lay typically 10% from the measured ones, and within 25% four times in five, though small ones can be far off."}, "notes": ["The gradients are for atoms at rest. Vzz is the tensor's principal value of largest size. A coupling is the size of eQVzz/h, for the isotope's tabulated quadrupole moment Q (Stone, IAEA, INDC(NDS)-0833, 2021).", "The remaining notes are on the crystal's structure and ground state.", "The gap in r²SCAN is typically 20 to 30% too narrow, by our tests."], "caution": "Some of these results are doubtful; see the notes after them.", "values": {"sites": {"Mg": {"Vzz_1e21_V_per_m2": 0.7, "asymmetry": 0.0, "isotope": "25Mg", "quadrupole_coupling_size_MHz": 3.37, "highest_NQR_line_MHz": 1.01}, "Ga": {"Vzz_1e21_V_per_m2": -0.048, "asymmetry": 0.0, "isotope": "69Ga", "quadrupole_coupling_size_MHz": 0.197, "highest_NQR_line_MHz": 0.098}, "Al": {"Vzz_1e21_V_per_m2": 0.166, "asymmetry": 0.0, "Vzz_axis": "along c", "isotope": "27Al", "quadrupole_coupling_size_MHz": 0.587, "highest_NQR_line_MHz": 0.176}, "S": {"Vzz_1e21_V_per_m2": 8.42, "asymmetry": 0.97, "isotope": "33S", "quadrupole_coupling_size_MHz": 14.1, "highest_NQR_line_MHz": 8.09}}}, "structure": {"cell": {"a": 5.52, "c": 10.179}, "sites": [["Mg", "2a", 0, 0, 0], ["Ga", "2b", 0, 0, 0.5], ["Al", "2c", 0, 0.5, 0.25], ["S", "8g", 0.2314, 0.242, 0.3676]], "relaxed_in": "r²SCAN", "starting_structure": "a calculated one, made by putting other elements into a structure from the Materials Project or the Crystallography Open Database and relaxing it with the learned potential PET-OMat"}, "ground_state": {"method": "r²SCAN", "program": "dft", "energy_above_hull_meV_per_atom": 8, "magnetic_order": "none"}, "notes_on_the_results": {"notes": ["By Löwdin's projections, Al's p orbital along the axis of Vzz holds 0.56 electrons, and the two across it 0.54 each on average. These counts move charge from anions to cations, so they compare only between sites with like neighbours, and to about 0.03 electron. In our tests an imbalance of under 0.2 electron followed the gradient poorly.", "Where the asymmetry is near 1, Vzz's sign and axis say little."]}, "run_times": {"this_property": ["r²SCAN single point with electric field gradients (7 atoms, 245 k-points): 9 s on 4 vCPUs (AMD EPYC).", "r²SCAN single point (7 atoms, 245 k-points): 12 s on 4 vCPUs (AMD EPYC).", "Together these used 84 vCPU-seconds."]}}